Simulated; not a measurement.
{"formula": "BiCdO2F", "space_group": "P2_1/m", "property": "band gap", "method": {"name": "HSE06, without phonons or spin–orbit coupling, but for the values that name the coupling", "program": "dft", "known_error": "In our tests on 150 semiconductors to which it gave 1 to 4 eV, HSE06 missed the measured gap by 0.3 eV on average, and was up to about 1 eV too narrow in ionic ones."}, "notes": ["HSE06's band edges were sought on its k-mesh, at points where the ground state's bands lie at or near their edges, and where its own levels pointed to a narrower gap. So a place that symmetry doesn't fix is usually taken from those bands, and is only rough.", "The change that spin–orbit coupling makes to the gap is from HSE06 made self-consistent with it.", "In our tests on 16 gaps under 4 eV, HSE06 with the coupling was 0.2 eV narrower than measured on average, and it can be 1 eV narrower in an ionic crystal.", "Coordinates of k are in the reciprocal axes of the conventional cell."], "structure": {"cell": {"a": 5.153, "b": 4.095, "c": 7.531, "beta": 94.25}, "sites": [["Bi", "2e", 0.2182, 0.25, 0.3783], ["Cd", "2e", 0.1846, 0.25, 0.8962], ["O", "2e", 0.9597, 0.25, 0.597], ["O", "2e", 0.9706, 0.25, 0.1484], ["F", "2e", 0.5851, 0.25, 0.8347]], "relaxed_in": "r²SCAN+rVV10", "starting_structure": "a calculated one from the Open Quantum Materials Database"}, "values": {"band_gap_eV": 3.87, "gap_type": "indirect", "valence_top_at": "Γ", "conduction_bottom_at": "near k = (0.1, 0, −0.29)", "least_direct_gap_eV": 3.96, "least_direct_gap_at": "near k = (0.1, 0, −0.21)", "band_gap_with_spin_orbit_eV": 3.78, "least_direct_gap_with_spin_orbit_eV": 3.84}, "ground_state": {"method": "r²SCAN+rVV10", "program": "dft", "energy_above_hull_meV_per_atom": 46, "band_gap_eV": 3.12, "band_gap_with_spin_orbit_eV": 3.05, "magnetic_order": "none"}, "notes_on_the_results": {"notes": ["At their nearest, the two edges' k-points lie 0.27 Å⁻¹ apart."]}, "run_times": {"this_property": ["HSE06 single point with band energies, 2 runs (10 atoms): 11 s (24 k-points, bands at 2 k-points) and 14 s (36 k-points, bands at 7 k-points) on 16 vCPUs (Intel Xeon).", "HSE06+SOC single point with band energies (10 atoms, 24 k-points, bands at 2 k-points): 62 s on 16 vCPUs (Intel Xeon).", "Together these used 23 vCPU-minutes."]}}